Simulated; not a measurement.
{"formula": "CuSeO4", "space_group": "C2/c", "property": "electric field gradients and quadrupole couplings", "method": {"name": "r²SCAN+U (U = 3 eV on Cu)", "program": "dft", "known_error": "In our tests on 74 crystals, none a known magnet or with a U, 83 quadrupole couplings lay typically 10% from the measured ones, but small ones can be far off, and in four salts with nearly degenerate d orbitals Fe's Mössbauer splittings were mostly 1.6 to 3 times too large."}, "notes": ["The gradients are for atoms at rest. Vzz is the tensor's principal value of largest size. A coupling is the size of eQVzz/h, for the isotope's tabulated quadrupole moment Q (Stone, IAEA, INDC(NDS)-0833, 2021). A site's number counts its element's sites in the structure's order.", "The gradients are those of the magnetic state, whose order, uneven filling of the orbitals or slight distortion can give a site a gradient or an asymmetry that the structure's symmetry forbids. Where it makes a site's atoms differ, the largest is given. An NQR line leaves out the hyperfine field of that order, which would split it.", "The remaining notes are on the crystal's structure and ground state.", "In our tests on ten oxides and oxychlorides of divalent Cu, the gap in r²SCAN with a U missed measured ones by 0.4 eV on average, and was from 1.0 too narrow to 0.4 too wide.", "r²SCAN+U can choose the wrong magnetic order, or give one to a crystal that really has none."], "caution": "Some of these results are doubtful; see the notes after them.", "values": {"sites": {"Cu": {"Vzz_1e21_V_per_m2": -11.9, "asymmetry": 0.07, "Vzz_axis": "at 90° to its shortest bond (to O)", "isotope": "63Cu", "quadrupole_coupling_size_MHz": 63.5, "highest_NQR_line_MHz": 31.8}, "Se": {"Vzz_1e21_V_per_m2": 0.64, "asymmetry": 0.98}, "O1": {"Vzz_1e21_V_per_m2": 17.3, "asymmetry": 0.4, "isotope": "17O", "quadrupole_coupling_size_MHz": 10.7, "highest_NQR_line_MHz": 3.12}, "O2": {"Vzz_1e21_V_per_m2": 17.4, "asymmetry": 0.31, "isotope": "17O", "quadrupole_coupling_size_MHz": 10.8, "highest_NQR_line_MHz": 3.18}}}, "structure": {"cell": {"a": 7.907, "b": 5.659, "c": 7.676, "beta": 96.25}, "sites": [["Cu", "4c", 0.25, 0.25, 0], ["Se", "4e", 0, 0.0766, 0.25], ["O", "8f", 0.0232, 0.2416, 0.0766], ["O", "8f", 0.1762, 0.0812, 0.7857]], "relaxed_in": "r²SCAN+U (U = 3 eV on Cu)", "starting_structure": "a calculated one from the Alexandria database"}, "ground_state": {"method": "r²SCAN+U", "program": "dft", "energy_above_hull_meV_per_atom": 13, "magnetic_order": "ferromagnetic"}, "notes_on_the_results": {"notes": ["Among the atoms of Cu, Vzz lies along 2 different directions.", "By Löwdin's projections, Cu's d orbitals hold 9.24 electrons, and dxy + dx²−y² − (dxz + dyz)/2 − dz² is −0.67, with z along the axis of Vzz. These counts move charge from anions to cations, so they compare only between sites with like neighbours, and to about 0.03 electron. A positive imbalance makes Vzz more positive, but uneven p orbitals, which aren't counted, often outweigh it.", "Where the asymmetry is near 1, Vzz's sign and axis say little.", "The remaining notes are on the crystal's structure and ground state.", "The crystal lies 13 meV per atom above another structure of this formula, one from the Materials Project in space group Pnma.", "The electrons with a U may settle in several states, and this is the lowest that a search found in this cell."]}, "run_times": {"this_property": ["r²SCAN+U single point with electric field gradients (12 atoms, 256 k-points, spin-polarised): 23 s on 16 vCPUs (AMD EPYC).", "r²SCAN+U single point (12 atoms, 256 k-points, spin-polarised): 30 s on 16 vCPUs (AMD EPYC).", "Together these used 14 vCPU-minutes."]}}